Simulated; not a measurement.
{"formula": "SrCl2", "space_group": "Fm-3m", "property": "band gap", "method": {"name": "HSE06, without phonons or spin–orbit coupling, but for the values that name the coupling", "program": "dft"}, "notes": ["The remaining notes are on the crystal's structure and ground state.", "A real form can lie above another if it is made at high pressure or temperature. DFT can also misrank two forms, as r²SCAN puts rutile above anatase, and hcp Co above bcc."], "caution": "The crystal's structure or ground state is in some doubt; see the notes after the results.", "structure": {"cell": {"a": 6.951}, "sites": [["Sr", "4a", 0, 0, 0], ["Cl", "8c", 0.25, 0.25, 0.25]], "relaxed_in": "r²SCAN+rVV10", "starting_structure": "a measured one from the Crystallography Open Database"}, "values": {"band_gap_eV": 6.67, "gap_type": "indirect", "valence_top_at": "X", "conduction_bottom_at": "Γ", "least_direct_gap_eV": 6.82, "least_direct_gap_at": "X", "band_gap_with_spin_orbit_eV": 6.67}, "measured": ["Measured: band gap 7.5 eV (Cl K and L2).", "Measured: band gap 7.5 eV."], "ground_state": {"method": "r²SCAN+rVV10", "program": "dft", "energy_above_hull_meV_per_atom": 9, "band_gap_eV": 5.87, "magnetic_order": "none"}, "notes_on_the_results": {"notes": ["Spin–orbit coupling doesn't change the gap in r²SCAN on this structure, and so is taken not to change HSE06's.", "The remaining notes are on the crystal's structure and ground state.", "The crystal lies 9 meV per atom above another structure of this formula, one built by analogy with a form of EuCl₂, in space group Pnma."], "on_the_method": {"known_error": "In our tests on 19 halides to which it gave over 6 eV, HSE06 was 2 eV narrower than the measured gap on average."}}, "run_times": {"this_property": ["HSE06 single point (3 atoms, 4×4×4 k-mesh): 5 s on 16 vCPUs (AMD EPYC).", "r²SCAN single point, 2 runs (3 atoms): 5 s (5×5×5 k-mesh) and 5 s (432 k-points) on 4 vCPUs (AMD EPYC).", "r²SCAN single point with band energies, 3 runs (3 atoms, 5×5×5 k-mesh): from 3 s (bands at 6 k-points) to 5 s (bands at 47 k-points) on 4 vCPUs (AMD EPYC), summing to 12 s.", "r²SCAN+SOC single point with band energies (3 atoms, 5×5×5 k-mesh, with a search for the band edges over many further k-points): 8 s on 4 vCPUs (AMD EPYC).", "Together these used 3.3 vCPU-minutes.", "Of these, the runs added for a study of the band edges with spin–orbit coupling (methods run: r²SCAN, r²SCAN+SOC) used 2.0 vCPU-minutes.", "A calculation may also rest on runs that weren't added for it."]}}